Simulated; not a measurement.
{"formula": "Sr2BeHfS5", "space_group": "Cmc2_1", "property": "orbital make-up of the electronic states", "method": {"name": "r²SCAN, with Löwdin's projections of the states", "program": "our DFT code", "known_error": "In our tests on 61 crystals, our DFT code and VASP agreed within 0.05 eV on a centre and 1 point on a share nine times in ten, but another choice of orbitals often changes a share by 10 to 60% of itself, and typically moves a centre by 0.1 eV, or by 0.3 for an early metal's d and 0.7 for a metal's p."}, "notes": ["Our DFT code projects the states on free atoms' orbitals, made orthogonal by Löwdin's method, and our own script averages over energy, so counts and shares are approximate.", "A shell's centre is the mean energy of the middle 80% of its filled states, over all its element's atoms, and its marks are the means around their 10% and 90% points. Its count includes its share of the bonds, so a formally empty shell has one too.", "Energies are from the valence-band top, and states are counted down to −17 eV. A shell may have gaps between its marks, so its centre is a mean and needn't be a level. Weight in a distant band can pull a mark far out, and the centre too.", "The shares of the highest filled and the lowest empty state are means over any states that are degenerate with them. Those within 0.3 eV can differ, since a flatter band nearby can outweigh that state.", "The rest of the states lies in shells that aren't named, such as most elements' outer s, or in no orbital, as between the atoms. Most metals' empty p shells aren't projected on, so their neighbours' counts and shares take in part of that weight.", "The empty d shell of Sr is projected on for the shares, and not for the counts.", "The d shell of Sr is wide enough to take in part of the neighbours' states, so its weight in the filled states can be too high.", "These states are calculated without spin–orbit coupling, which would split Hf 5d.", "The remaining notes are on the crystal's structure and ground state.", "The gap in r²SCAN is typically 20 to 30% too narrow, by our tests."], "structure": {"cell": {"a": 3.817, "b": 16.973, "c": 12.264}, "sites": [["Sr", "4a", 0, 0.1124, 0], ["Sr", "4a", 0, 0.1207, 0.3564], ["Be", "4a", 0, 0.4372, 0.2579], ["Hf", "4a", 0, 0.1996, 0.6609], ["S", "4a", 0, 0.0499, 0.666], ["S", "4a", 0, 0.2961, 0.0211], ["S", "4a", 0, 0.3104, 0.3045], ["S", "4a", 0, 0.3458, 0.6758], ["S", "4a", 0, 0.4965, 0.4022]], "relaxed_in": "r²SCAN", "starting_structure": "a calculated one from the Alexandria database"}, "values": {"filled_shells": {"Hf 5d": {"electrons_per_atom": 2.5, "centre_eV": null, "lower_mark_eV": null, "upper_mark_eV": -1.7}, "S 3p": {"electrons_per_atom": 5.0, "centre_eV": -2.07, "lower_mark_eV": -4.0, "upper_mark_eV": -0.6}}, "shares_within_0.3_eV_of_the_valence_band_top_percent": {"S 3p": 93, "Sr 4d": 4, "Hf 5d": 1, "the rest": 2}, "shares_within_0.3_eV_of_the_conduction_band_bottom_percent": {"Hf 5d": 68, "Sr 4d": 11, "S 3p": 10, "the rest": 11}, "shares_of_the_highest_filled_state_percent": {"S 3p": 96, "Sr 4d": 1, "the rest": 2}, "shares_of_the_lowest_empty_state_percent": {"Hf 5d": 66, "Sr 4d": 17, "S 3p": 7, "the rest": 11}}, "ground_state": {"method": "r²SCAN", "program": "our DFT code", "energy_above_hull_meV_per_atom": 41, "magnetic_order": "none"}, "notes_on_the_results": {"notes": ["Part of Hf 5d lies far down, among the s bands, which pull its lower mark down to −11.6 eV, and can pull its centre too, which comes out at −3.84 eV, so neither is given as a value."]}, "run_times": {"this_property": ["Our DFT code, r²SCAN single point with density of states, 2 runs (18 atoms, 147 k-points, 1,125-point k-mesh for the density of states): 2.7 min each on 16 vCPUs (Intel Xeon).", "Of these, the runs added for the analysis of the shells (methods run: r²SCAN) used 43 vCPU-minutes.", "Of these, the runs added for the analysis of the band edges (methods run: r²SCAN) used 44 vCPU-minutes.", "A calculation may also rest on runs that weren't added for it."]}}